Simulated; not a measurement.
{"reaction": "WCl4 + SiH4 → WHCl3 + SiH3Cl", "what": "Exchange of Cl in tungsten tetrachloride with SiH4, giving the hydride and SiH3–Cl, in the gas", "about": "Each species is calculated as one uncharged molecule in vacuum, in its lowest form found, whatever its form in a real solid, liquid or vapour. Molecules are chosen to fill series, and some have never been made.", "series": ["Exchange of Cl in MCl4 with SiH4, giving the hydride and SiH3–Cl, in the gas", "Exchange of X in WX4 with SiH4, giving the hydride and SiH3–X, in the gas", "Exchange of Cl in WCl4 with a co-reactant, in the gas"], "method": {"program": "The DFT code, in Gaussian basis sets, with all electrons and scalar relativity (X2C).", "structures": "Shapes, conformers and spins were searched with the learned potential OrbMol-v2. The lowest few of each spin were then relaxed in PBE0-D3(BJ), which also gave the harmonic vibrations. That used x2c-TZVPPall on C and H, and the energies' basis on other atoms.", "energies": "Single points on those structures, each with a search for lower electronic states, in x2c-TZVPPall (quadruple zeta from K on) with added diffuse functions, and with no counterpoise correction. Open shells are unrestricted, and so is a singlet where that lowers it. Each species has the spin that is lowest in ωB97M-V, which is the main method. ωB97M(2) is a double hybrid. Its second-order term can fail badly for a partly filled d shell, above all in the first row.", "CCSD(T)": "On restricted Hartree–Fock orbitals, in x2c-TZVPPall, plus MP2's change on going to x2c-QZVPPall with added diffuse functions. Hf to Hg instead have cc-pwCVTZ-PP and cc-pwCVQZ-PP, with core potentials. The valence is correlated, with any shells just under it, and the rest is frozen. It isn't extrapolated to a complete basis.", "thermal_terms": "An ideal gas at 1 bar, of rigid rotors with PBE0-D3(BJ)'s unscaled harmonic vibrations. The entropy of modes under about 100 cm⁻¹ is damped by Grimme's formula. Only one conformer counts, so entropies and free energies of floppy molecules are rough. All the methods share these terms, and the spin–orbit shift.", "charges_and_bond_orders": "Intrinsic charges and spin populations come from the DFT code's own form of intrinsic atomic orbitals, and bond orders are Wiberg–Mayer indices in similar orbitals.", "spin_orbit_coupling": "Its shift is that of self-consistent two-component PBE0, in a triple-zeta basis with spin–orbit core potentials on heavy atoms. A light degenerate radical has its first-order lowering instead, and a free F, Cl or Br atom has its hydride's shift plus that lowering (an atom's from the DFT code's built-in PBE atom)."}, "check_against_measurements": "This reaction counts as unchecked, as the check had too few cases like it. On 30 measured exchange enthalpies (nearly all the mean, per ligand, of replacing all of a centre's halides, methyls or hydrides with HF or water), ωB97M-V is off by a mean of 5 kJ/mol (11%), and passes the marks that were set beforehand.", "check_of_the_search": "Of 139 random reactions that were searched again, with 2.5 times the effort and other random starts, 0 of 263 species and 2 of 32 saddles came out over 4 kJ/mol lower. The largest fall in a barrier was 41 kJ/mol (13%). The reaction enthalpies moved by a mean of 0.1 kJ/mol (0.04%). That leaves out 1 whose repeat hadn't ended.", "products_less_reactants": {"enthalpy_at_298_K_kJ_per_mol": {"ωB97M-V": 15.1, "PBE0-D3(BJ)": 23.0, "r²SCAN-D4": 28.8, "ωB97M(2)": 22.1, "CCSD(T)": 18.4}, "agreement": "The 5 values agree on its sign. They span 14 kJ/mol, or 90% of ωB97M-V's.", "its_parts_kJ_per_mol": {"ωB97M-V electronic energy": 14.6, "spin–orbit shift": 1.9, "PBE0-D3(BJ) zero-point energy": 1.0, "heating to 298 K": -2.3}, "PBE0-D3(BJ)_entropy_at_298_K_J_per_mol_K": 28, "ωB97M-V_Gibbs_energy_at_1_bar_kJ_per_mol": {"298 K": 7, "500 K": -1, "700 K": -9}, "D3(BJ)_dispersion's_part_of_PBE0's_value_kJ_per_mol": 2.9}, "barrier": {"path": "One step, in the reactant's spin, in which one molecule of silane passes a hydrogen to the centre and takes the ligand, through a four-membered ring. No other mechanism was searched, and one may be faster. Oxidative addition followed by reductive elimination, a common path on a centre with d electrons to spare, wasn't searched.", "search": "It's the lowest found in 16 tries with the learned potential OrbMol-v2, refined in PBE0-D3(BJ). It was followed downhill to both sides in PBE0-D3(BJ) too.", "check_against_measurements": "This kind of step is unchecked, as the check had no such case. A check on 9 measured activation energies (of β-hydride elimination from alkyls of B, Al and Ga, and of the decay of SiH4, Si2H6 and GeH4) missed its marks, as only 5 gave a saddle in PBE0. With ωB97M-V added for such saddles, 9 of the same cases give one, and ωB97M-V is off by a mean of 10 kJ/mol (6.3%), and most on Si2H6, whose saddle lies under its products. Its changes between like molecules are 83% off, and too few are clear for a verdict.", "from_the_separate_reactants_to_the_saddle_without_tunnelling": {"enthalpy_at_298_K_kJ_per_mol": {"ωB97M-V": 77.1, "PBE0-D3(BJ)": 64.2, "r²SCAN-D4": 68.9, "ωB97M(2)": 76.3, "CCSD(T)": 80.9}, "agreement": "The 5 values agree on its sign. They span 17 kJ/mol, or 22% of ωB97M-V's.", "its_parts_kJ_per_mol": {"ωB97M-V electronic energy": 73.8, "spin–orbit shift": 1.1, "PBE0-D3(BJ) zero-point energy": 6.2, "heating to 298 K": -3.9}, "PBE0-D3(BJ)_entropy_at_298_K_J_per_mol_K": -135, "ωB97M-V_Gibbs_energy_at_1_bar_kJ_per_mol": {"298 K": 117, "500 K": 144, "700 K": 170}, "D3(BJ)_dispersion's_part_of_PBE0's_value_kJ_per_mol": -17.8}, "saddle_in_PBE0-D3(BJ)": {"imaginary_wavenumber_cm⁻¹": 142, "breaking": [{"bond": "Si–H", "length_Å": 1.797, "order": 0.32}, {"bond": "W–Cl", "length_Å": 2.44, "order": 0.57}], "forming": [{"bond": "W–H", "length_Å": 1.714, "order": 0.58}, {"bond": "Cl–Si", "length_Å": 2.543, "order": 0.29}], "moving_hydrogen's_intrinsic_charge_e": -0.08, "centre's_intrinsic_charge_e": 1.03, "atoms_Å": "W 0.000 0.000 0.000; Cl -0.451 -2.144 -0.503; Cl 1.341 0.475 -1.756; Cl 1.305 0.883 1.630; Cl -1.786 -0.172 1.653; Si -1.530 2.175 0.709; H -1.174 1.063 -0.656; H -2.943 2.158 0.287; H -0.792 3.191 -0.097; H -1.301 2.519 2.125"}}, "rates": {"method": "Transition-state theory for this one path, with no tunnelling or recrossing, for a free precursor molecule in 100 Pa of the co-reactant. It's capped where the step or its reverse would outrun the collisions of hard spheres 5 Å across. Oxidative addition followed by reductive elimination, a common path on a centre with d electrons to spare, wasn't searched. It's the forward rate alone, in the high-pressure limit, so a small molecule at a reactor's pressure can be far slower, and a surface far faster. The rates aren't checked against measurements, and an error of 10 kJ/mol changes one 8-fold at 300 °C. The methods share their entropies, whose error can be tenfold too, and isn't in the spread.", "200 °C": {"log10_of_the_rate_per_s": {"ωB97M-V": -5.5, "PBE0-D3(BJ)": -4.1, "r²SCAN-D4": -4.6, "ωB97M(2)": -5.5, "CCSD(T)": -6.0}, "spread_across_methods_in_powers_of_ten": 1.8, "in_ωB97M-V": {"set_by": "the saddle", "ΔH_kJ_per_mol": 78, "log10_of_the_prefactor_of_exp(−ΔH/RT)_per_s": 3.1}}, "300 °C": {"log10_of_the_rate_per_s": {"ωB97M-V": -3.9, "PBE0-D3(BJ)": -2.8, "r²SCAN-D4": -3.2, "ωB97M(2)": -3.9, "CCSD(T)": -4.3}, "spread_across_methods_in_powers_of_ten": 1.5, "in_ωB97M-V": {"set_by": "the saddle", "ΔH_kJ_per_mol": 79, "log10_of_the_prefactor_of_exp(−ΔH/RT)_per_s": 3.2}}, "400 °C": {"log10_of_the_rate_per_s": {"ωB97M-V": -2.8, "PBE0-D3(BJ)": -1.8, "r²SCAN-D4": -2.2, "ωB97M(2)": -2.7, "CCSD(T)": -3.1}, "spread_across_methods_in_powers_of_ten": 1.3, "in_ωB97M-V": {"set_by": "the saddle", "ΔH_kJ_per_mol": 79, "log10_of_the_prefactor_of_exp(−ΔH/RT)_per_s": 3.4}}}, "species": [{"species": "WCl4", "name": "tungsten tetrachloride", "formula": "Cl4W", "spin": "triplet", "⟨S²⟩_in_ωB97M-V": 2.008, "spins_tried": ["singlet", "triplet"], "electronic_energies_of_other_low_spins_over_this_one_kJ_per_mol": {"broken-symmetry singlet (a mixture of spins, with ⟨S²⟩ = 1.00 in ωB97M-V)": {"ωB97M-V": 29.8, "PBE0-D3(BJ)": 31.6, "r²SCAN-D4": 35.5, "ωB97M(2)": 29.0}}, "starts_relaxed": {"by the learned potential": 22, "by DFT, until clearly higher": 11}, "in_PBE0-D3(BJ)": {"bonds_to_the_centre": [{"ligand": "Cl", "count": 4, "distances_Å": {"W–Cl": 2.237}, "bond_order": 1.03, "relaxed_force_constant_N_per_m": 295, "ligand's_intrinsic_charge_e": -0.28}], "angles_degrees": {"Cl–W–Cl": [109, 110]}, "centre's_charge_e": {"intrinsic": 1.14, "Bader": 1.99}, "centre's_intrinsic_spin_population": 1.68, "dipole_moment_D": 0.01, "highest_filled_level_eV": -6.56, "orbital_gap_eV": 3.63, "zero_point_energy_kJ_per_mol": 12.4, "entropy_at_298_K_J_per_mol_K": 379, "strongest_harmonic_infrared_bands_[cm⁻¹,km/mol]": [[413, 230]], "atoms_Å": "W 0.000 0.000 0.000; Cl 0.535 -2.168 0.118; Cl 0.093 0.672 -2.131; Cl 1.447 1.191 1.221; Cl -2.070 0.304 0.791"}}, {"species": "SiH4", "name": "silane", "formula": "H4Si", "smiles": "[SiH4]", "spin": "singlet"}, {"species": "WHCl3", "name": "trichlorohydridotungsten", "formula": "HCl3W", "spin": "triplet", "⟨S²⟩_in_ωB97M-V": 2.01, "spins_tried": ["singlet", "triplet"], "electronic_energies_of_other_low_spins_over_this_one_kJ_per_mol": {"broken-symmetry singlet (a mixture of spins, with ⟨S²⟩ = 1.00 in ωB97M-V)": {"ωB97M-V": 34.2, "PBE0-D3(BJ)": 34.6, "r²SCAN-D4": 33.6, "ωB97M(2)": 32.5}}, "starts_relaxed": {"by the learned potential": 34, "by DFT, until clearly higher": 10}, "in_PBE0-D3(BJ)": {"bonds_to_the_centre": [{"ligand": "H", "count": 1, "distances_Å": {"W–H": 1.664}, "bond_order": 0.91, "relaxed_force_constant_N_per_m": 256, "ligand's_intrinsic_charge_e": -0.12}, {"ligand": "Cl", "count": 3, "distances_Å": {"W–Cl": 2.232}, "bond_order": 1.03, "relaxed_force_constant_N_per_m": 294, "ligand's_intrinsic_charge_e": -0.29}], "angles_degrees": {"Cl–W–Cl": [118], "Cl–W–H": [99]}, "centre's_charge_e": {"intrinsic": 0.99, "Bader": 1.83}, "centre's_intrinsic_spin_population": 1.88, "dipole_moment_D": 0.51, "highest_filled_level_eV": -6.6, "orbital_gap_eV": 3.74, "zero_point_energy_kJ_per_mol": 26.3, "entropy_at_298_K_J_per_mol_K": 361, "strongest_harmonic_infrared_bands_[cm⁻¹,km/mol]": [[380, 13], [404, 2], [425, 208], [2097, 37]], "atoms_Å": "W 0.000 0.000 0.000; H 0.895 -1.067 -0.910; Cl 1.204 1.850 -0.335; Cl 0.175 -0.998 1.989; Cl -1.951 -0.170 -1.071"}}, {"species": "SiH3Cl", "name": "chlorosilane", "formula": "H3ClSi", "spin": "singlet", "starts_relaxed": {"by the learned potential": 16, "by DFT, until clearly higher": 3}, "in_PBE0-D3(BJ)": {"bonds_to_the_centre": [{"ligand": "H", "count": 3, "distances_Å": {"Si–H": 1.48}, "bond_order": 0.94, "relaxed_force_constant_N_per_m": 290, "ligand's_intrinsic_charge_e": -0.12}, {"ligand": "Cl", "count": 1, "distances_Å": {"Si–Cl": 2.055}, "bond_order": 0.91, "relaxed_force_constant_N_per_m": 284, "ligand's_intrinsic_charge_e": -0.34}], "angles_degrees": {"Cl–Si–H": [108], "H–Si–H": [110]}, "centre's_charge_e": {"intrinsic": 0.7, "Bader": 2.76}, "dipole_moment_D": 1.29, "highest_filled_level_eV": -9.04, "orbital_gap_eV": 8.58, "zero_point_energy_kJ_per_mol": 68.4, "entropy_at_298_K_J_per_mol_K": 251, "strongest_harmonic_infrared_bands_[cm⁻¹,km/mol]": [[548, 68], [654, 44], [940, 341], [2242, 52], [2255, 182]], "atoms_Å": "Si 0.000 0.000 0.000; H 1.077 -0.801 -0.624; H 0.398 1.422 0.091; H -0.330 -0.532 1.341; Cl -1.676 -0.131 -1.182"}}], "run_times": ["search over shapes, conformers and spins, with the learned potential OrbMol-v2, 4 runs (5 atoms): 10 to 23 s each on 4 vCPUs (AMD EPYC).", "PBE0-D3(BJ) relaxations and vibrations, in the DFT code, 4 runs (5 atoms): 10 to 3,323 s each on 4 vCPUs (AMD EPYC).", "single points in four functionals, with PBE0's charges and bond orders, in the DFT code, 6 runs (5 atoms): 12 to 275 s each on 4 vCPUs (AMD EPYC).", "PBE0 single points without and with spin–orbit coupling, in the DFT code, 5 runs (5 to 10 atoms): 2 to 120 s each on 4 vCPUs (AMD EPYC).", "CCSD(T) in a triple-zeta basis, and MP2 in a quadruple-zeta one, in the DFT code, 2 runs (5 atoms): 103 to 206 s each on 16 vCPUs (AMD EPYC).", "CCSD(T) in a triple-zeta basis, and MP2 in a quadruple-zeta one, in the DFT code, 2 runs (5 atoms): 5 to 6 s each on 4 vCPUs (AMD EPYC).", "search for the saddle point, with the learned potential OrbMol-v2 (10 atoms): 143 s on 4 vCPUs (AMD EPYC).", "PBE0-D3(BJ) saddle search and vibrations, in the DFT code (10 atoms): 1,356 s on 8 vCPUs (AMD EPYC).", "single points in four functionals, with PBE0's charges and bond orders, in the DFT code (10 atoms): 142 s on 8 vCPUs (AMD EPYC).", "CCSD(T) in a triple-zeta basis, and MP2 in a quadruple-zeta one, in the DFT code, in which at least one calculation stopped for want of memory (10 atoms): 138 s on 16 vCPUs (AMD EPYC).", "CCSD(T) in a triple-zeta basis, and MP2 in a quadruple-zeta one, in the DFT code (10 atoms): 433 s on 32 vCPUs (AMD EPYC)."]}